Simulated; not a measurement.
{"formula": "Y2Rh3Si", "space_group": "R-3m", "property": "optical response and colour of a metal", "method": {"name": "r²SCAN", "program": "dft", "known_error": "In our tests on 21 metals, its reflectance near 633 nm missed the measured one by 4 percentage points in the median, but by 19 to 28 in copper, TiN and AuAl₂, and in an earlier test by 38 in VN."}, "notes": ["The spectrum is that of independent particles, without local fields or spin–orbit coupling. The free electrons' damping isn't calculated, but taken as 0.1 eV. The transitions between bands are smeared by 0.1 eV, and their lifetimes, which would smooth peaks and dips, are left out.", "A reflectance is a flat surface's at normal incidence, and the colour is that of its mirror reflection in daylight. They and ε are means over polarisations. The film is free-standing and has that mean ε, and the sunlight is AM1.5G. The sphere is far smaller than the wavelength, and a value for a range is a mean over photon energy.", "The lowest plasmon is taken as the first energy at which ε₁ rises through zero with an ε₂ under 2, or under 5 if that zero is sharp. The strongest peak of energy loss can lie far higher. Over 8 eV ε₁ often grazes zero, so the plasmon can be many eV wide, and another zero could have counted. Its energy hasn't been tested against measurement."], "structure": {"cell": {"a": 5.555, "c": 11.591}, "sites": [["Y", "6c", 0, 0, 0.3703], ["Rh", "9d", 0.5, 0, 0.5], ["Si", "3a", 0, 0, 0]], "relaxed_in": "r²SCAN", "starting_structure": "a calculated one from the Open Quantum Materials Database"}, "values": {"unscreened_plasma_energy_of_free_electrons_eV": 4.44, "least_unscreened_plasma_energy_over_polarisations_eV": 3.55, "polarisation_of_plasmon_and_onset": "along c", "lowest_plasmon_eV": 15.09, "interband_onset_eV": null, "reflectance_percent": {"450 nm": 58, "550 nm": 57, "633 nm": 58, "650 nm": 59}, "permittivity_at_633_nm": {"ε1": 0.08, "ε2": 23}, "interband_ε2": {"0.5 eV": 41, "0.75 eV": 42, "1 eV": 30, "1.25 eV": 33, "1.5 eV": 31, "2 eV": 23, "3 eV": 12, "5 eV": 7.8}, "colour_CIELAB": {"L*": 81, "a*": 0, "b*": 1, "C*": 1}, "sunlight_absorbed_by_an_opaque_piece_percent": 40, "daylight_through_a_10_nm_film_percent": 20, "width_of_hyperbolic_range_eV": 0.0, "absorption_of_a_small_sphere_in_water_um2_per_um3": {"400 to 700 nm": 14, "700 to 1350 nm": 3.8}, "mean_interband_ε2_from_800_to_2500_nm": 35}, "ground_state": {"method": "r²SCAN", "program": "dft", "energy_above_hull_meV_per_atom": 23, "magnetic_order": "none"}, "notes_on_the_results": {"notes": ["The free electrons' plasma energy is 4.44 eV (3.5 across c and 5.8 along c). The plasmon is given for light polarised along c, where the crystal conducts best. That polarisation's ε₁ first rises through zero at 3.60 eV, but with an ε₂ of 9.7 that is too damped to count as a plasmon. The lowest zero that is sharp, or has little loss, is the plasmon at 15.09 eV.", "Up to 8 eV, the mean ε₂ of the transitions between bands has a local peak of 42 at 0.6 eV. For light polarised along c, the ε₂ of the transitions between bands is already over 1 at 0.3 eV, the lowest energy that is looked at, so no onset is given. A clear window, in which it stays under 1 just above the plasmon, is looked for only where the plasmon lies under 5 eV.", "At 633 nm, by axis, ε is 4.1 + 27i across c and −7.9 + 17i along c. Depending on the polarisation, it reflects 56% across c and 62% along c, a contrast of 6 points.", "The absorption of a small sphere of it in water has no strong, clear peak between 0.5 and 5 eV, but rises to 63 μm² per μm³ by 5 eV. The sphere's plasmon needs ε₁ near −3.5 and a small ε₂.", "From 0.69 eV to 2.28 eV, ε₁ is negative for one polarisation and positive for another, and that is the widest of several such stretches. But to count as hyperbolic it has to be larger in size than ε₂ in both, and no such range is 0.05 eV wide. Within that stretch it comes nearest at 1.04 eV, where ε is 16 + 25i across c and −28 + 43i along c."]}, "run_times": {"this_property": ["r²SCAN single point with independent-particle optics (6 atoms, 676 k-points, 338-point k-mesh for the optics, 97 bands, k·p interpolation between the k-points): 56 s on 4 vCPUs (AMD EPYC)."]}}